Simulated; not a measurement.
{"formula": "Ti2CS", "space_group": "P6_3/mmc", "property": "relaxed structure and ground state", "method": {"name": "RPBE", "program": "dft", "in_general": "The crystal is relaxed with density functional theory in a plane-wave PAW code, using RPBE, a GGA functional, with spin. DFT starts from a learned potential's guess (PET-MAD or PET-OMat) where that lies near the starting structure, and from the starting structure too where the guess goes far. A few collinear magnetic orders are tried wherever a moment survives, and the relaxation keeps the starting symmetry unless such an order lowers it. All this is at 0 K, for perfectly ordered crystals, without zero-point energy, spin–orbit coupling, a Hubbard U or long-range dispersion forces."}, "structure": {"cell": {"a": 3.227, "c": 11.338}, "sites": [["Ti", "4f", "1/3", "2/3", 0.5988], ["C", "2a", 0, 0, 0], ["S", "2c", "1/3", "2/3", 0.25]], "relaxed_in": "RPBE", "starting_structure": "a measured one from the Crystallography Open Database", "before_relaxation": {"space_group": "P6_3/mmc", "cell": {"a": 3.21, "c": 11.2}, "sites": [["Ti", "4f", "1/3", "2/3", 0.599], ["C", "2a", 0, 0, 0], ["S", "2c", "1/3", "2/3", 0.25]]}}, "values": {"volume_Å3_per_atom": 12.78, "density_g_per_cm3": 4.54, "formation_energy_eV_per_atom": -1.181, "band_gap_eV": 0.0, "magnetic_order": "none"}, "measured": ["Measured at an unlisted temperature: a = 3.210 Å and c = 11.200 Å (Wyckoff, Crystal Structures, volume 1, 1963; COD 9008971). The relaxed volume is 2.3% larger. In the measured cell, the relaxed fractional coordinates put every atom within 0.01 Å of its measured place."], "notes_on_the_results": {"notes": ["Relaxed Ti₂CS: space group P6_3/mmc, 8 atoms in the primitive cell, 12.78 Å³ per atom, 4.54 g/cm³", "Neighbours: Ti has 3 C at 2.17 Å, 3 S at 2.53 Å and 10 Ti (3 at 2.91, 6 at 3.23 and 1 at 3.43 Å) [TiC₃S₃ octahedron, angles 79 to 96°]. C has 6 Ti at 2.17 Å. S has 6 Ti at 2.53 Å.", "Formation energy: −1.181 eV per atom, from hcp Ti (space group P6_3/mmc), graphite (space group P6_3/mmc) and orthorhombic S₈ (space group Fddd).", "Magnetism: no moments. No lower state came from starting with parallel spins.", "Band gap (RPBE): none, so it is a metal. Its electrons could fill whole bands, but these overlap the next by at least 0.81 eV. The density of states at the Fermi level, averaged over about 0.1 eV, is 0.25 per eV per atom."]}, "run_times": {"this_calculation": ["RPBE single point, 5 runs (8 atoms): from 2 s (363 k-points, light settings) to 9 s (363 k-points, spin-polarised, light settings) on 4 vCPUs (Intel Xeon), summing to 25 s.", "RPBE relaxation (8 atoms, 576 k-points, 5 steps): 24 s on 4 vCPUs (Intel Xeon).", "RPBE single point with band energies (8 atoms, 576 k-points, bands at 184 k-points): 12 s on 4 vCPUs (Intel Xeon).", "Together these used 4.1 vCPU-minutes."]}}